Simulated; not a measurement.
{"material": "amorphous Ta₉₀Zr₁₀ oxide", "family": "amorphous high-κ oxides", "design": {"base": "Ta", "second": "Zr", "second_percent": 10, "third": null, "third_percent": 0, "fourth": null, "fourth_percent": 0, "nitrogen": 0}, "nominal_atomic_percent": {"O": 71.01, "Ta": 26.09, "Zr": 2.9}, "method": "One cell of this glass, which learned potentials quenched from the melt and DFT then relaxed. One cell's values scatter about the glass's. Springs kept the hot anions from pairing. So fast a quench leaves more disorder than a real glass has, and the composition may really crystallise or unmix. VASP then calculated the cells in r²SCAN+rVV10 at one k-point, without spin. A cell counts as relaxed if no force is over 0.15 eV/Å. A learned potential proposes how the ions follow a strain or a field, and directions in which it slides are pinned. That can leave one cell's modulus a fifth too high. The moduli are Voigt's averages, an upper bound. Neighbours are counted within 1.32 times the cation's usual distance to its three nearest anions, and their means are over the cations. The mean bond length averages each kind of bond's median. The formation energy is from the elements' crystals and molecules, whose runs had their own cutoff and k-meshes, with no correction. The electrons' responses are plain r²SCAN's. The spectrum is of independent electrons on a finer mesh, with the empty bands raised by HSE06's shift. Tauc's line is fitted where α is 30,000 to 200,000 per cm, and no gap is given where it ends well below the cells' lowest transitions. The index is at 633 nm, from ε∞ in a finite field, with that spectrum's dispersion.", "check_against_measurements": {"summary": "Against measurements on dense films and bulk glasses of oxides and oxynitrides, this method's mean error, and its root-mean-square error in a change, were: density 1% low and 5% (45 cases); Young's modulus 18% low and 21% (29 cases); index 1% high and 3% (34 cases); dielectric constant κ 3% low and 37% (76 cases); Tauc gap 13% low and 23% (31 cases, and 1 with no value). Over amorphous materials of all sorts, they were 1% high and 2% for 50 bond lengths, and 1% high and 13% for 53 coordination numbers. No formation energy or thermal conductivity was compared.", "properties": {"density": {"bar": "met", "least_change_taken_as_resolved": "12%"}, "Young's modulus": {"bar": "missed, with an error in a change of 21% (23% among films), against a bar of 11% and 64% for predicting no change", "least_change_taken_as_resolved": "26%"}, "refractive index": {"bar": "missed, with an error in a change of 4.1% among films, against a bar of 3.5% and 19% for predicting no change", "least_change_taken_as_resolved": "7%"}, "dielectric constant κ": {"bar": "missed, with an error in a change of 37% (45% among films), against a bar of 15% and 90% for predicting no change", "least_change_taken_as_resolved": "57%"}, "Tauc gap": {"bar": "missed, with an error in a change of 23%, against a bar of 9% and 39% for predicting no change", "least_change_taken_as_resolved": "26%"}, "mean bond length": {"bar": "missed, with an error in a change of 2.7% among films, against a bar of 2% and 22% for predicting no change", "least_change_taken_as_resolved": "4%"}, "mean coordination number": {"bar": "missed, with an error in a change of 13% (15% among films), against a bar of 10% and 69% for predicting no change", "least_change_taken_as_resolved": "17%"}}}, "atoms_in_the_cell": {"O": 71, "Ta": 26, "Zr": 3}, "density_g_per_cm3": 7.823, "youngs_modulus_gpa": 119.898, "mean_coordination": 5.966, "mean_bond_length_angstrom": 1.99, "formation_energy_ev_per_atom": -3.079, "static_dielectric_constant": 21.619, "refractive_index": 2.183, "tauc_gap_ev": 4.574, "bulk_modulus_gpa": 92.036, "shear_modulus_gpa": 46.73, "electronic_dielectric_constant": 4.564, "hse06_gap_between_levels_at_gamma_ev": 4.715, "failures": [], "structure_from_the_learned_potential": {"cubic_cell_side_angstrom": 10.976, "positions_angstrom": {"O": [[6.196, 7.646, 10.078], [8.388, 8.58, 8.568], [4.358, 0.354, 1.932], [4.642, 10.375, 6.803], [1.894, 3.344, 7.972], [0.797, 3.481, 5.347], [0.271, 1.137, 6.993], [0.833, 7.233, 1.193], [10.129, 3.139, 8.241], [0.174, 4.035, 2.168], [2.526, 9.216, 5.411], [4.365, 3.675, 9.013], [9.032, 5.746, 0.049], [6.946, 2.418, 1.161], [2.178, 5.735, 3.449], [0.775, 9.279, 7.325], [3.244, 3.941, 5.797], [8.449, 10.836, 10.387], [9.151, 0.035, 7.178], [3.144, 0.432, 8.951], [2.011, 8.421, 9.864], [2.506, 1.072, 6.561], [9.253, 8.116, 6.075], [7.125, 10.529, 5.623], [10.317, 1.909, 3.502], [1.889, 2.463, 10.211], [7.312, 3.992, 9.703], [10.941, 1.441, 1.029], [4.27, 1.558, 4.394], [0.698, 4.653, 10.112], [6.099, 8.211, 1.969], [8.084, 8.7, 3.974], [8.28, 8.443, 0.394], [0.244, 0.552, 9.482], [6.66, 1.581, 4.05], [6.255, 7.895, 6.656], [1.744, 0.632, 4.223], [9.587, 3.394, 10.895], [2.465, 5.692, 8.304], [10.655, 9.101, 10.782], [5.404, 1.7, 7.028], [6.092, 4.653, 7.021], [4.363, 6.037, 2.115], [3.95, 8.48, 0.731], [8.542, 4.085, 2.543], [5.774, 1.686, 9.547], [8.403, 5.885, 7.864], [1.746, 6.613, 6.0], [0.344, 7.925, 4.109], [5.459, 10.154, 10.225], [1.281, 10.296, 1.318], [4.943, 9.846, 4.3], [2.487, 4.241, 0.759], [6.663, 10.613, 2.211], [7.709, 2.276, 7.665], [2.382, 3.006, 3.228], [2.87, 8.695, 2.818], [7.861, 6.105, 4.932], [3.959, 5.869, 10.428], [4.078, 7.234, 4.853], [4.825, 3.336, 2.442], [10.659, 10.357, 4.795], [10.269, 5.523, 4.409], [6.732, 10.254, 8.167], [9.498, 10.341, 1.954], [6.534, 5.414, 0.865], [0.068, 5.517, 7.487], [3.412, 8.008, 7.631], [10.677, 6.954, 9.553], [9.111, 3.065, 5.442], [9.342, 7.391, 2.336]], "Ta": [[3.27, 4.519, 2.407], [4.715, 9.539, 2.452], [5.037, 0.217, 8.72], [10.003, 7.345, 0.399], [8.181, 9.517, 6.86], [7.132, 6.16, 6.601], [9.418, 2.023, 6.972], [9.94, 3.734, 3.775], [2.615, 2.348, 4.972], [1.562, 4.766, 6.55], [1.143, 10.531, 5.93], [2.211, 7.447, 4.235], [1.981, 8.662, 0.715], [10.218, 10.897, 10.942], [1.63, 1.482, 8.483], [4.354, 8.526, 6.204], [7.832, 4.087, 0.718], [9.526, 7.27, 4.323], [0.434, 3.267, 0.509], [5.167, 6.782, 0.506], [2.774, 4.403, 9.653], [6.198, 3.223, 8.401], [7.931, 9.196, 2.234], [7.197, 9.261, 9.855], [5.585, 0.622, 5.48], [5.74, 1.69, 2.442]], "Zr": [[9.828, 5.013, 9.098], [1.321, 7.523, 8.171], [0.2, 0.26, 2.989]]}}, "structure_relaxed_by_dft": {"cubic_cell_side_angstrom": 10.908, "positions_angstrom": {"O": [[6.152, 7.605, 9.979], [8.347, 8.502, 8.463], [4.324, 0.372, 1.89], [4.622, 10.334, 6.763], [1.903, 3.337, 7.888], [0.8, 3.361, 5.227], [0.291, 1.133, 6.936], [0.858, 7.107, 1.178], [10.033, 2.901, 8.388], [0.164, 4.029, 2.218], [2.533, 9.14, 5.386], [4.341, 3.734, 8.958], [8.934, 5.701, 0.036], [6.874, 2.397, 1.142], [2.147, 5.623, 3.587], [0.836, 9.308, 7.35], [3.211, 3.924, 5.695], [8.439, 10.77, 10.297], [9.122, 10.898, 7.182], [3.139, 0.439, 8.891], [2.125, 8.462, 9.873], [2.515, 1.068, 6.485], [9.251, 7.996, 6.044], [7.119, 10.541, 5.561], [10.113, 1.894, 3.491], [1.898, 2.465, 10.15], [7.352, 3.971, 9.591], [10.879, 1.44, 1.047], [4.265, 1.533, 4.286], [0.64, 4.614, 10.046], [6.099, 8.118, 1.925], [8.044, 8.631, 3.987], [8.285, 8.374, 0.345], [0.297, 0.506, 9.437], [6.656, 1.622, 4.032], [6.303, 7.9, 6.531], [1.724, 0.584, 4.179], [9.512, 3.363, 0.018], [2.301, 5.675, 8.202], [10.718, 9.022, 10.769], [5.31, 1.741, 6.99], [6.04, 4.651, 6.933], [4.213, 6.084, 2.062], [3.952, 8.503, 0.745], [8.45, 4.123, 2.556], [5.723, 1.727, 9.511], [8.34, 5.843, 7.813], [1.614, 6.676, 6.029], [0.356, 7.949, 3.995], [5.477, 10.12, 10.19], [1.249, 10.269, 1.404], [4.909, 9.755, 4.284], [2.442, 4.255, 0.753], [6.606, 10.516, 2.224], [7.618, 2.227, 7.584], [2.359, 2.896, 3.092], [2.835, 8.598, 2.791], [7.872, 5.994, 4.836], [3.823, 5.918, 10.31], [4.065, 7.141, 4.847], [4.823, 3.406, 2.459], [10.532, 10.309, 4.834], [10.337, 5.496, 4.44], [6.708, 10.203, 8.094], [9.423, 10.258, 1.934], [6.401, 5.362, 0.804], [10.791, 5.095, 7.314], [3.502, 7.964, 7.609], [10.633, 6.878, 9.422], [9.06, 3.132, 5.505], [9.274, 7.34, 2.301]], "Ta": [[3.233, 4.509, 2.426], [4.725, 9.499, 2.394], [5.03, 0.234, 8.671], [9.98, 7.252, 0.329], [8.135, 9.427, 6.757], [7.123, 6.116, 6.504], [9.348, 1.957, 6.966], [9.842, 3.731, 3.81], [2.56, 2.351, 4.889], [1.471, 4.777, 6.448], [1.157, 10.486, 5.891], [2.191, 7.4, 4.249], [1.935, 8.627, 0.815], [10.197, 10.825, 10.894], [1.631, 1.489, 8.418], [4.389, 8.487, 6.131], [7.76, 4.056, 0.733], [9.507, 7.206, 4.283], [0.461, 3.261, 0.56], [5.096, 6.765, 0.456], [2.706, 4.402, 9.577], [6.141, 3.23, 8.329], [7.89, 9.068, 2.218], [7.188, 9.212, 9.773], [5.534, 0.647, 5.444], [5.673, 1.707, 2.464]], "Zr": [[9.683, 4.857, 9.05], [1.454, 7.618, 8.224], [0.116, 0.264, 3.016]]}}, "run_times": ["melt and quench on the learned potential PET-MAD-S 1.6 (with VASP's single points, to correct its pressure), 6 runs (100 atoms): 4,658 to 7,935 s each on 4 vCPUs (AMD EPYC, Intel Xeon).", "r²SCAN+rVV10 relaxation in VASP, 6 runs (100 atoms): 550 to 1,180 s each on 16 vCPUs (AMD EPYC, Intel Xeon).", "r²SCAN response to a field in VASP, 4 runs (100 atoms): 1,276 to 3,746 s each on 16 vCPUs (AMD EPYC, Intel Xeon).", "r²SCAN+rVV10 force constants in VASP, 4 runs (100 atoms): 489 to 897 s each on 16 vCPUs (AMD EPYC, Intel Xeon).", "r²SCAN+rVV10 elastic constants in VASP, 6 runs (100 atoms): 877 to 1,582 s each on 16 vCPUs (AMD EPYC, Intel Xeon).", "HSE06 levels in VASP, 4 runs (100 atoms): 223 to 385 s each on 16 vCPUs (AMD EPYC, Intel Xeon).", "r²SCAN optical spectrum in VASP, 4 runs (100 atoms): 467 to 1,040 s each on 16 vCPUs (AMD EPYC, Intel Xeon)."]}